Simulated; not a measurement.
{"formula": "CsMgPO4", "space_group": "Pnma", "property": "orbital make-up of the electronic states", "method": {"name": "r²SCAN, with Löwdin's projections of the states", "program": "our DFT code", "known_error": "In our tests on 61 crystals, our DFT code and VASP agreed within 0.05 eV on a centre and 1 point on a share nine times in ten, but another choice of orbitals often changes a share by 10 to 60% of itself, and typically moves a centre by 0.1 eV, or by 0.3 for an early metal's d and 0.7 for a metal's p."}, "notes": ["Our DFT code projects the states on free atoms' orbitals, made orthogonal by Löwdin's method, and our own script averages over energy, so counts and shares are approximate.", "A shell's centre is the mean energy of the middle 80% of its filled states, over all its element's atoms, and its marks are the means around their 10% and 90% points. Its count includes its share of the bonds, so a formally empty shell has one too.", "What a shell has below the lowest energy that is counted, as in the 2s bands of N, O and F, is left out, so its count can be short.", "Energies are from the valence-band top, and states are counted down to −12 eV, or −17 for Cs 5p. A shell may have gaps between its marks, so its centre is a mean and needn't be a level. Weight in a distant band can pull a mark far out, and the centre too.", "The shares of the highest filled and the lowest empty state are means over any states that are degenerate with them. Those within 0.3 eV can differ, since a flatter band nearby can outweigh that state.", "The empty d shell of Cs isn't projected on, so the other atoms' shares take in part of that weight.", "These states are calculated without spin–orbit coupling, which would split Cs 5p.", "The remaining notes are on the crystal's structure and ground state.", "The gap in r²SCAN is typically 20 to 30% too narrow, by our tests."], "caution": "Some of these results are doubtful; see the notes after them.", "structure": {"cell": {"a": 8.836, "b": 5.553, "c": 9.781}, "sites": [["Cs", "4c", 0.0005, 0.25, 0.2045], ["Mg", "4c", 0.1805, 0.25, 0.5816], ["P", "4c", 0.2923, 0.25, 0.918], ["O", "4c", 0.2366, 0.25, 0.7697], ["O", "4c", 0.4652, 0.25, 0.9213], ["O", "8d", 0.2306, 0.0247, 0.9915]], "relaxed_in": "r²SCAN", "starting_structure": "a measured one from the Crystallography Open Database"}, "values": {"filled_shells": {"Cs 5p": {"electrons_per_atom": 6.0, "centre_eV": -6.45, "lower_mark_eV": -6.6, "upper_mark_eV": -5.9}, "P 3p": {"electrons_per_atom": 1.0, "centre_eV": -4.64, "lower_mark_eV": -5.6, "upper_mark_eV": -2.2}, "O 2p": {"electrons_per_atom": 5.2, "centre_eV": -2.35, "lower_mark_eV": -5.7, "upper_mark_eV": -0.3}}, "shares_within_0.3_eV_of_the_valence_band_top_percent": {"O 2p": 99, "the rest": 1}, "shares_within_0.3_eV_of_the_conduction_band_bottom_percent": {"O 2p": 1, "the rest": 99}, "shares_of_the_highest_filled_state_percent": {"O 2p": 99, "the rest": 1}, "shares_of_the_lowest_empty_state_percent": {"the rest": 100}}, "ground_state": {"method": "r²SCAN", "program": "our DFT code", "energy_above_hull_meV_per_atom": 0, "magnetic_order": "none"}, "notes_on_the_results": {"notes": ["The highest energy at which Cs 5p holds most of the states is −6.18 eV, and the next band begins 0.55 eV above that.", "The rest of the states lies in shells that aren't named, such as most elements' outer s, or in no orbital, as between the atoms. At the conduction-band bottom it is so large that the named shells are a poor description. Most metals' empty p shells aren't projected on, so their neighbours' counts and shares take in part of that weight."]}, "run_times": {"this_property": ["Our DFT code, r²SCAN single point with density of states (28 atoms, 45 k-points, 420-point k-mesh for the density of states): 45 s on 16 vCPUs (AMD EPYC)."]}}